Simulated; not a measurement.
{"formula": "Y2CoIr3P4", "space_group": "P-4m2", "property": "magnetic ground state among collinear orders", "method": {"name": "r²SCAN", "program": "dft", "known_error": "On metals of V to Ni other than oxides and halides in our tests, it told rightly whether a magnet has a net moment or is an antiferromagnet in 82 of 96, made strong magnets' net moments 14% too large on average, and gave moments to 13 of 22 that have no magnetic order. Its competing phases and elements may have used any of our builds. Put on one zero, their energies agreed within 0.13 meV per atom in nine of ten, but about one magnetic run in fifty ended in another state."}, "notes": ["The moments are spins alone, and a site's is that within a sphere whose radius is about 0.4 of its atom's shortest bond.", "The values with spin–orbit coupling rest on a further run, with no atom moved and the spins started along c. All the others leave it out.", "r²SCAN puts the magnetic metals Cr, Fe and Co too low in energy beside many of their compounds, so one that has been made can seem unstable, most of all where that element is among its competing phases.", "Plain r²SCAN's moments in the antiferromagnetic metals that we tested were about right where the measured ones are large, but 1 to 2 μB too high where those are about 2 μB or less. Plain r²SCAN also gives moments, small or large, to many metals that have no magnetic order."], "caution": "Some of these results are doubtful; see the notes after them.", "structure": {"cell": {"a": 4.119, "c": 9.311}, "sites": [["Y", "2g", 0, 0.5, 0.2554], ["Co", "1a", 0, 0, 0], ["Ir", "1b", 0.5, 0.5, 0], ["Ir", "2g", 0, 0.5, 0.6156], ["P", "1c", 0.5, 0.5, 0.5], ["P", "1d", 0, 0, 0.5], ["P", "2g", 0, 0.5, 0.87]], "relaxed_in": "r²SCAN", "starting_structure": "a calculated one from the Alexandria database"}, "values": {"magnetic_order": "antiferromagnetic", "kind_of_order_is_decided_in_this_method": true, "net_moment_μB_per_formula_unit": 0.0, "site_moments_μB": {"Co": [1.22, -1.22]}, "with_spin_orbit": {"sizes_of_spin_moments_μB": {"Co": 1.2}}, "without_it_on_the_same_k_points": {"sizes_of_spin_moments_μB": {"Co": 1.21}}, "list_of_orders": [{"order": "the ground state's order (spins opposed in all of the Co–Co pairs at 4.11 Å and all at 9.32 Å)", "energy_meV_per_magnetic_atom": -26}, {"order": "spins opposed in all of the Co–Co pairs at 4.11 Å and none at 9.32 Å", "energy_meV_per_magnetic_atom": -19.9}, {"order": "spins opposed in none of the Co–Co pairs at 4.11 Å and all at 9.32 Å", "energy_meV_per_magnetic_atom": -0.3}, {"order": "parallel spins", "energy_meV_per_magnetic_atom": 0}]}, "ground_state": {"method": "r²SCAN", "program": "dft", "energy_above_hull_meV_per_atom": 75}, "notes_on_the_results": {"notes": ["By their coarse meshes of k-points, the list's energies can be several meV off.", "Spins are opposed in all of the Co–Co pairs at 4.12 Å and in none at 5.83 Å. The spins form alternating (111) layers, 2.8 Å apart.", "This is the lowest state found from seven collinear starts. The list's distances and energies, per Co, are from rougher runs with fewer k-points, on the structure relaxed from parallel spins. With the two compared states relaxed and with the full k-points, this state lies 24 meV per Co below parallel spins. The list leaves out further states, from +64 up."]}}